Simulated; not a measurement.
{"formula": "Gd7Ti8O26", "space_group": "P1", "property": "electric field gradients and quadrupole couplings", "method": {"name": "r²SCAN+U (U = 1.4 eV on Ti)", "program": "dft", "known_error": "In our tests on 74 crystals, none a known magnet or with a U, 83 quadrupole couplings lay typically 10% from the measured ones, but small ones can be far off, and in four salts with nearly degenerate d orbitals Fe's Mössbauer splittings were mostly 1.6 to 3 times too large."}, "notes": ["The gradients are for atoms at rest. Vzz is the tensor's principal value of largest size. A coupling is the size of eQVzz/h, for the isotope's tabulated quadrupole moment Q (Stone, IAEA, INDC(NDS)-0833, 2021). A site's number counts its element's sites in the structure's order.", "Spin–orbit coupling is left out, which can move the gradients at and beside Gd. In our tests it moved some heavy elements' by next to nothing, and Bi's in Bi₂Se₃ by over half.", "The gradients are those of the magnetic state, whose order, uneven filling of the orbitals or slight distortion can give a site a gradient or an asymmetry that the structure's symmetry forbids. Where it makes a site's atoms differ, the largest is given. An NQR line leaves out the hyperfine field of that order, which would split it.", "The remaining notes are on the crystal's structure and ground state.", "In our tests on oxides, the gap in r²SCAN with a U missed measured ones by 0.5 eV on average, and was about as often too wide as too narrow.", "r²SCAN+U can choose the wrong magnetic order, or give one to a crystal that really has none."], "caution": "Some of these results are doubtful; see the notes after them.", "values": {"sites": {"Gd1": {"Vzz_1e21_V_per_m2": -30.6, "asymmetry": 0.41, "isotope": "155Gd", "quadrupole_coupling_size_MHz": 939, "highest_NQR_line_MHz": 482}, "Gd2": {"Vzz_1e21_V_per_m2": -32.0, "asymmetry": 0.21, "isotope": "155Gd", "quadrupole_coupling_size_MHz": 983, "highest_NQR_line_MHz": 495}, "Gd3": {"Vzz_1e21_V_per_m2": -34.3, "asymmetry": 0.25, "isotope": "155Gd", "quadrupole_coupling_size_MHz": 1053, "highest_NQR_line_MHz": 532}, "Gd4": {"Vzz_1e21_V_per_m2": -21.7, "asymmetry": 0.7, "isotope": "155Gd", "quadrupole_coupling_size_MHz": 667, "highest_NQR_line_MHz": 360}, "Gd5": {"Vzz_1e21_V_per_m2": -35.8, "asymmetry": 0.28, "isotope": "155Gd", "quadrupole_coupling_size_MHz": 1100, "highest_NQR_line_MHz": 557}, "Gd6": {"Vzz_1e21_V_per_m2": -29.7, "asymmetry": 0.1, "isotope": "155Gd", "quadrupole_coupling_size_MHz": 912, "highest_NQR_line_MHz": 457}, "Gd7": {"Vzz_1e21_V_per_m2": -24.6, "asymmetry": 0.37, "isotope": "155Gd", "quadrupole_coupling_size_MHz": 757, "highest_NQR_line_MHz": 387}, "Ti1": {"Vzz_1e21_V_per_m2": -2.11, "asymmetry": 0.29, "Vzz_axis": "at 35° to its shortest bond (to O)", "isotope": "49Ti", "quadrupole_coupling_size_MHz": 12.6, "highest_NQR_line_MHz": 2.68}, "Ti2": {"Vzz_1e21_V_per_m2": 8.58, "asymmetry": 0.24, "Vzz_axis": "at 24° to its shortest bond (to O)", "isotope": "49Ti", "quadrupole_coupling_size_MHz": 51.2, "highest_NQR_line_MHz": 10.9}, "Ti3": {"Vzz_1e21_V_per_m2": 3.67, "asymmetry": 0.38, "Vzz_axis": "at 34° to its shortest bond (to O)", "isotope": "49Ti", "quadrupole_coupling_size_MHz": 21.9, "highest_NQR_line_MHz": 4.62}, "Ti4": {"Vzz_1e21_V_per_m2": -3.82, "asymmetry": 0.93, "Vzz_axis": "at 14° to its shortest bond (to O)", "isotope": "49Ti", "quadrupole_coupling_size_MHz": 22.8, "highest_NQR_line_MHz": 4.43}, "Ti5": {"Vzz_1e21_V_per_m2": 6.16, "asymmetry": 0.71, "Vzz_axis": "at 84° to its shortest bond (to O)", "isotope": "49Ti", "quadrupole_coupling_size_MHz": 36.8, "highest_NQR_line_MHz": 7.46}, "Ti6": {"Vzz_1e21_V_per_m2": 9.86, "asymmetry": 0.29, "Vzz_axis": "at 20° to its shortest bond (to O)", "isotope": "49Ti", "quadrupole_coupling_size_MHz": 58.9, "highest_NQR_line_MHz": 12.5}, "Ti7": {"Vzz_1e21_V_per_m2": 5.51, "asymmetry": 0.67, "Vzz_axis": "at 28° to its shortest bond (to O)", "isotope": "49Ti", "quadrupole_coupling_size_MHz": 32.9, "highest_NQR_line_MHz": 6.72}, "Ti8": {"Vzz_1e21_V_per_m2": 6.85, "asymmetry": 0.51, "Vzz_axis": "at 14° to its shortest bond (to O)", "isotope": "49Ti", "quadrupole_coupling_size_MHz": 40.9, "highest_NQR_line_MHz": 8.53}, "O1": {"Vzz_1e21_V_per_m2": 0.69, "asymmetry": 0.47, "isotope": "17O", "quadrupole_coupling_size_MHz": 0.428, "highest_NQR_line_MHz": 0.123}, "O2": {"Vzz_1e21_V_per_m2": -1.45, "asymmetry": 0.11, "isotope": "17O", "quadrupole_coupling_size_MHz": 0.896, "highest_NQR_line_MHz": 0.268}, "O3": {"Vzz_1e21_V_per_m2": -1.52, "asymmetry": 0.58, "isotope": "17O", "quadrupole_coupling_size_MHz": 0.944, "highest_NQR_line_MHz": 0.268}, "O4": {"Vzz_1e21_V_per_m2": 1.08, "asymmetry": 0.66, "isotope": "17O", "quadrupole_coupling_size_MHz": 0.668, "highest_NQR_line_MHz": 0.187}, "O5": {"Vzz_1e21_V_per_m2": 1.64, "asymmetry": 0.55, "isotope": "17O", "quadrupole_coupling_size_MHz": 1.01, "highest_NQR_line_MHz": 0.289}, "O6": {"Vzz_1e21_V_per_m2": -1.61, "asymmetry": 0.74, "isotope": "17O", "quadrupole_coupling_size_MHz": 0.998, "highest_NQR_line_MHz": 0.275}, "O7": {"Vzz_1e21_V_per_m2": -2.15, "asymmetry": 0.29, "isotope": "17O", "quadrupole_coupling_size_MHz": 1.33, "highest_NQR_line_MHz": 0.393}, "O8": {"Vzz_1e21_V_per_m2": 1.22, "asymmetry": 0.78, "isotope": "17O", "quadrupole_coupling_size_MHz": 0.755, "highest_NQR_line_MHz": 0.207}, "O9": {"Vzz_1e21_V_per_m2": 1.31, "asymmetry": 0.85, "isotope": "17O", "quadrupole_coupling_size_MHz": 0.812, "highest_NQR_line_MHz": 0.22}, "O10": {"Vzz_1e21_V_per_m2": -1.17, "asymmetry": 0.71, "isotope": "17O", "quadrupole_coupling_size_MHz": 0.724, "highest_NQR_line_MHz": 0.201}, "O11": {"Vzz_1e21_V_per_m2": -1.13, "asymmetry": 0.17, "isotope": "17O", "quadrupole_coupling_size_MHz": 0.7, "highest_NQR_line_MHz": 0.209}, "O12": {"Vzz_1e21_V_per_m2": 2.47, "asymmetry": 0.21, "isotope": "17O", "quadrupole_coupling_size_MHz": 1.53, "highest_NQR_line_MHz": 0.456}, "O13": {"Vzz_1e21_V_per_m2": -2.38, "asymmetry": 0.34, "isotope": "17O", "quadrupole_coupling_size_MHz": 1.48, "highest_NQR_line_MHz": 0.433}, "O14": {"Vzz_1e21_V_per_m2": -2.01, "asymmetry": 0.61, "isotope": "17O", "quadrupole_coupling_size_MHz": 1.24, "highest_NQR_line_MHz": 0.351}, "O15": {"Vzz_1e21_V_per_m2": 1.57, "asymmetry": 0.58, "isotope": "17O", "quadrupole_coupling_size_MHz": 0.969, "highest_NQR_line_MHz": 0.275}, "O16": {"Vzz_1e21_V_per_m2": -1.34, "asymmetry": 0.75, "isotope": "17O", "quadrupole_coupling_size_MHz": 0.832, "highest_NQR_line_MHz": 0.229}, "O17": {"Vzz_1e21_V_per_m2": -0.44, "asymmetry": 0.15, "isotope": "17O", "quadrupole_coupling_size_MHz": 0.271, "highest_NQR_line_MHz": 0.081}, "O18": {"Vzz_1e21_V_per_m2": -1.25, "asymmetry": 0.53, "isotope": "17O", "quadrupole_coupling_size_MHz": 0.777, "highest_NQR_line_MHz": 0.222}, "O19": {"Vzz_1e21_V_per_m2": -2.18, "asymmetry": 0.49, "isotope": "17O", "quadrupole_coupling_size_MHz": 1.35, "highest_NQR_line_MHz": 0.388}, "O20": {"Vzz_1e21_V_per_m2": -1.22, "asymmetry": 0.57, "isotope": "17O", "quadrupole_coupling_size_MHz": 0.755, "highest_NQR_line_MHz": 0.215}, "O21": {"Vzz_1e21_V_per_m2": 1.49, "asymmetry": 0.83, "isotope": "17O", "quadrupole_coupling_size_MHz": 0.924, "highest_NQR_line_MHz": 0.251}, "O22": {"Vzz_1e21_V_per_m2": 1.81, "asymmetry": 0.8, "isotope": "17O", "quadrupole_coupling_size_MHz": 1.12, "highest_NQR_line_MHz": 0.306}, "O23": {"Vzz_1e21_V_per_m2": -1.92, "asymmetry": 0.46, "isotope": "17O", "quadrupole_coupling_size_MHz": 1.19, "highest_NQR_line_MHz": 0.343}, "O24": {"Vzz_1e21_V_per_m2": 2.41, "asymmetry": 0.68, "isotope": "17O", "quadrupole_coupling_size_MHz": 1.49, "highest_NQR_line_MHz": 0.416}, "O25": {"Vzz_1e21_V_per_m2": 0.88, "asymmetry": 0.95, "isotope": "17O", "quadrupole_coupling_size_MHz": 0.542, "highest_NQR_line_MHz": 0.145}, "O26": {"Vzz_1e21_V_per_m2": -2.09, "asymmetry": 0.76, "isotope": "17O", "quadrupole_coupling_size_MHz": 1.29, "highest_NQR_line_MHz": 0.355}}}, "structure": {"cell": {"a": 7.191, "b": 7.257, "c": 10.25, "alpha": 89.46, "beta": 88.88, "gamma": 89.79}, "sites": [["Gd", "1a", 0, 0, 0], ["Gd", "1a", -0.01, 0.5085, 0.0003], ["Gd", "1a", 0.2204, 0.7599, 0.2679], ["Gd", "1a", 0.2523, 0.2314, 0.7361], ["Gd", "1a", 0.502, 0.5254, 0.5028], ["Gd", "1a", 0.5337, 0.0123, 0.4724], ["Gd", "1a", 0.762, 0.2563, 0.7324], ["Ti", "1a", 0.0127, 0.0138, 0.4963], ["Ti", "1a", 0.0336, 0.5167, 0.519], ["Ti", "1a", 0.2585, 0.7704, 0.756], ["Ti", "1a", 0.2606, 0.2604, 0.2432], ["Ti", "1a", 0.4993, 0.0238, 0.9956], ["Ti", "1a", 0.5064, 0.4722, 0.982], ["Ti", "1a", 0.7493, 0.7701, 0.7474], ["Ti", "1a", 0.751, 0.229, 0.2215], ["O", "1a", 0.0024, 0.2583, 0.8686], ["O", "1a", 0.0036, 0.7472, 0.8107], ["O", "1a", 0.0081, 0.2537, 0.1614], ["O", "1a", 0.0166, 0.7525, 0.1141], ["O", "1a", 0.0171, 0.7595, 0.4421], ["O", "1a", 0.0169, 0.2606, 0.5824], ["O", "1a", 0.1809, 0.4519, 0.3701], ["O", "1a", 0.2121, 0.0611, 0.3723], ["O", "1a", 0.2097, 0.9608, 0.6237], ["O", "1a", 0.2241, 0.5492, 0.629], ["O", "1a", 0.2888, 0.966, 0.8728], ["O", "1a", 0.3082, 0.0395, 0.1279], ["O", "1a", 0.3173, 0.4584, 0.1225], ["O", "1a", 0.3157, 0.5828, 0.8847], ["O", "1a", 0.4899, 0.7541, 0.3687], ["O", "1a", 0.4988, 0.2551, 0.8935], ["O", "1a", 0.5073, 0.2522, 0.6104], ["O", "1a", 0.5087, 0.7586, 0.6693], ["O", "1a", 0.5129, 0.2699, 0.3184], ["O", "1a", 0.7107, 0.9563, 0.8696], ["O", "1a", 0.7061, 0.0389, 0.118], ["O", "1a", 0.7012, 0.4356, 0.1082], ["O", "1a", 0.7041, 0.5587, 0.868], ["O", "1a", 0.7939, 0.542, 0.601], ["O", "1a", 0.8024, 0.9643, 0.6182], ["O", "1a", 0.8225, 0.1113, 0.3809]], "relaxed_in": "r²SCAN+U (U = 1.4 eV on Ti)", "starting_structure": "a calculated one from the Materials Project"}, "ground_state": {"method": "r²SCAN+U", "program": "dft", "energy_above_hull_meV_per_atom": 74, "magnetic_order": "ferrimagnetic", "kind_of_order_is_decided_in_this_method": false}, "notes_on_the_results": {"notes": ["The gradient at Gd1, Gd2, Gd3, Gd4, Gd5, Gd6 and Gd7 is less sure than the known error says: in our tests on three metals, Gd's was 0.4 to 1.6 times the measured one.", "Where the asymmetry is near 1, Vzz's sign and axis say little.", "The remaining notes are on the crystal's structure and ground state.", "The magnetic order is undecided, since the lowest states are too close to rank with confidence.", "The electrons with a U may settle in several states, and this is the lowest that a search found in this cell."]}, "run_times": {"this_property": ["r²SCAN+U single point with electric field gradients (41 atoms, 72 k-points, spin-polarised): 10 min on 16 vCPUs (AMD EPYC)."]}}